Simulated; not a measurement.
{"formula": "TaPtGa", "space_group": "F-43m", "property": "dielectric response", "method": {"name": "r²SCAN perturbation theory, at 0 K", "program": "dft"}, "notes": ["In our tests on crystals that have gaps under 1.5 eV and no Pb or Bi, the electronic permittivity was up to 40% off.", "The indices and the reflectance, at normal incidence, hold well below the gap and above the vibrations, and the polarisability is by Clausius and Mossotti's relation.", "The listed frequencies are harmonic, at Γ and transverse, with each degenerate set given once. Stability away from Γ wasn't calculated.", "The static permittivity is for a cell that keeps its shape, so it leaves out any part from a piezoelectric strain.", "The values leave out spin–orbit coupling.", "The remaining notes are on the crystal's structure and ground state.", "In an intermetallic compound, boride, carbide or silicide of a transition metal, the gap in r²SCAN can be too wide as well as too narrow.", "With spin–orbit coupling a gap in r²SCAN is usually too narrow, so it needn't be nearer the real one than the gap without."], "caution": "Some of these results are doubtful; see the notes after them.", "values": {"static_permittivity": 23.8, "electronic_permittivity": 18.4, "ionic_permittivity": 5.41, "refractive_index": 4.29, "principal_refractive_indices": [4.292, 4.292, 4.292], "birefringence": 0.0, "reflectance_below_the_gap": 0.387, "electronic_polarisability_Å3_per_formula_unit": 11.1, "static_permittivity_tensor": [[23.8, 0, 0], [0, 23.8, 0], [0, 0, 23.8]], "electronic_permittivity_tensor": [[18.4, 0, 0], [0, 18.4, 0], [0, 0, 18.4]], "born_charges_e": [{"site": "Ta", "mean": 3.87}, {"site": "Pt", "mean": -4.86}, {"site": "Ga", "mean": 0.99}], "infrared_active_frequencies_cm-1": [173, 201], "permittivity_that_each_adds": [2.05, 3.36], "other_optical_frequencies_cm-1": [], "highest_polar_longitudinal_frequency_cm-1": 222}, "structure": {"cell": {"a": 6.018}, "sites": [["Ta", "4a", 0, 0, 0], ["Pt", "4c", 0.25, 0.25, 0.25], ["Ga", "4b", 0.5, 0.5, 0.5]], "relaxed_in": "r²SCAN", "starting_structure": "a calculated one from the Open Quantum Materials Database"}, "ground_state": {"method": "r²SCAN", "program": "dft", "energy_above_hull_meV_per_atom": 0, "magnetic_order": "none"}, "notes_on_the_results": {"notes": ["The k-mesh may be coarse for the vibrations. It wasn't refined further, since a small error in their forces would change the static permittivity by under 4%.", "The least direct gap is only 1.27 eV in r²SCAN, whose gaps are usually too narrow, so the electronic permittivity and the figures that grow with it may be too large. In our tests r²SCAN's ε∞ was 7% above measurement in GaAs, but 29% in Cu₂O, whose band edge has d states.", "Of the 5.41 that the ions add to the mean permittivity, 3.36 comes from the vibration at 201 cm⁻¹ (kinetic energy 49% Ga and 44% Pt) and 2.05 from that at 173 cm⁻¹ (53% Ta, 35% Ga and 12% Pt). The polar vibrations' mean frequency, weighted by what each adds and taken over inverse squares, is 189 cm⁻¹.", "The lowest optical vibration's kinetic energy is 53% Ta, 35% Ga and 12% Pt, and the highest one's 49% Ga and 44% Pt."], "on_the_method": {"known_error": "In our tests against measurements, in r²SCAN, electronic permittivities over 5, in transition metals' compounds, were typically 16% too high (12 crystals), and static ones from 20 to 40 were 16% off (20, mostly measured at room temperature)."}}, "run_times": {"this_property": ["r²SCAN DFPT Γ-point phonons, permittivity and Born charges with their ground state (3 atoms, 432 k-points, 1,024-point k-mesh for the density and further k-points of its own for the field's response): 24 s on 4 vCPUs (AMD EPYC)."]}}